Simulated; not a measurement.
{"formula": "MnRh3Zn3", "space_group": "R-3m", "property": "optical response and colour of a metal", "method": {"name": "r²SCAN", "program": "dft", "known_error": "In our tests on 21 metals, its reflectance near 633 nm missed the measured one by 4 percentage points in the median, but by 19 to 28 in copper, TiN and AuAl₂, and in an earlier test by 38 in VN."}, "notes": ["The spectrum is that of independent particles, without local fields or spin–orbit coupling. The free electrons' damping isn't calculated, but taken as 0.1 eV. The transitions between bands are smeared by 0.1 eV, and their lifetimes, which would smooth peaks and dips, are left out.", "A reflectance is a flat surface's at normal incidence, and the colour is that of its mirror reflection in daylight. They and ε are means over polarisations. The film is free-standing and has that mean ε, and the sunlight is AM1.5G. The sphere is far smaller than the wavelength, and a value for a range is a mean over photon energy.", "These are the figures of the magnetic order that is given, and can change much with that order. The plasma energy and colour can be far off if the moments are false.", "The lowest plasmon is taken as the first energy at which ε₁ rises through zero with an ε₂ under 2, or under 5 if that zero is sharp. The strongest peak of energy loss can lie far higher. Over 8 eV ε₁ often grazes zero, so the plasmon can be many eV wide, and another zero could have counted. Its energy hasn't been tested against measurement.", "The remaining notes are on the crystal's structure and ground state.", "r²SCAN can give a metal moments that are too large, or that the real one lacks, and can choose the wrong order."], "structure": {"cell": {"a": 8.414, "c": 5.102}, "sites": [["Mn", "3a", 0, 0, 0], ["Rh", "9d", 0.5, 0, 0.5], ["Zn", "9e", 0.5, 0, 0]], "relaxed_in": "r²SCAN", "starting_structure": "a calculated one from the Alexandria database"}, "values": {"unscreened_plasma_energy_of_free_electrons_eV": 4.37, "least_unscreened_plasma_energy_over_polarisations_eV": 4.01, "polarisation_of_plasmon_and_onset": "across c", "lowest_plasmon_eV": 12.95, "interband_onset_eV": null, "reflectance_percent": {"450 nm": 55, "550 nm": 55, "633 nm": 58, "650 nm": 57}, "permittivity_at_633_nm": {"ε1": -0.16, "ε2": 24}, "interband_ε2": {"0.5 eV": 55, "0.75 eV": 33, "1 eV": 22, "1.25 eV": 20, "1.5 eV": 20, "2 eV": 24, "3 eV": 14, "5 eV": 6.7}, "plasmonic_quality_−ε1/ε2_at_633_nm": 0.01, "colour_CIELAB": {"L*": 79, "a*": 3, "b*": 1, "C*": 3}, "sunlight_absorbed_by_an_opaque_piece_percent": 42, "daylight_through_a_10_nm_film_percent": 22, "width_of_hyperbolic_range_eV": 0.0, "absorption_of_a_small_sphere_in_water_um2_per_um3": {"400 to 700 nm": 15, "700 to 1350 nm": 6.0}, "mean_interband_ε2_from_800_to_2500_nm": 28}, "ground_state": {"method": "r²SCAN", "program": "dft", "energy_above_hull_meV_per_atom": 66, "magnetic_order": "ferromagnetic"}, "notes_on_the_results": {"notes": ["The free electrons' plasma energy is 4.37 eV (4.5 across c and 4.0 along c). The plasmon is given for light polarised across c, where the crystal conducts best. That polarisation's ε₁ first rises through zero at 1.19 eV, but with an ε₂ of 17 that is too damped to count as a plasmon. The lowest zero that is sharp, or has little loss, is the plasmon at 12.95 eV.", "Up to 8 eV, the mean ε₂ of the transitions between bands has a local peak of 25 at 1.8 eV. For light polarised across c, the ε₂ of the transitions between bands is already over 1 at 0.3 eV, the lowest energy that is looked at, so no onset is given. A clear window, in which it stays under 1 just above the plasmon, is looked for only where the plasmon lies under 5 eV.", "At 633 nm, by axis, ε is 2.9 + 25i across c and −6.3 + 23i along c. Depending on the polarisation, it reflects 56% across c and 61% along c, a contrast of 6 points by the unrounded values.", "The absorption of a small sphere of it in water has no strong, clear peak between 0.5 and 5 eV, but rises to 73 μm² per μm³ by 5 eV. The sphere's plasmon needs ε₁ near −3.5 and a small ε₂.", "From 1.61 eV to 2.09 eV, ε₁ is negative for one polarisation and positive for another, and that is the widest of several such stretches. But to count as hyperbolic it has to be larger in size than ε₂ in both, and no such range is 0.05 eV wide. Within that stretch it comes nearest at 1.87 eV, where ε is 5.6 + 25i across c and −5.1 + 24i along c."]}, "run_times": {"this_property": ["r²SCAN single point with independent-particle optics (7 atoms, 864 k-points, 108 bands, k·p interpolation between the k-points, spin-polarised): 2.9 min on 4 vCPUs (Intel Xeon)."]}}